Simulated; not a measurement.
{"formula": "HfZrSnN", "space_group": "P-6m2", "property": "electric field gradients and quadrupole couplings", "method": {"name": "r²SCAN", "program": "dft", "known_error": "In our tests on 74 crystals, 83 quadrupole couplings of various elements lay typically 10% from the measured ones, and within 25% four times in five, though small ones can be far off."}, "notes": ["The gradients are for atoms at rest. Vzz is the tensor's principal value of largest size. A coupling is the size of eQVzz/h, for the isotope's tabulated quadrupole moment Q (Stone, IAEA, INDC(NDS)-0833, 2021). A site's number counts its element's sites in the structure's order.", "Spin–orbit coupling is left out, which can move the gradients at and beside Hf and Sn. In our tests it moved some heavy elements' by next to nothing, and Bi's in Bi₂Se₃ by over half."], "caution": "Some of these results are doubtful; see the notes after them.", "structure": {"cell": {"a": 3.281, "c": 14.555}, "sites": [["Hf", "2g", 0, 0, 0.3374], ["Zr", "2h", "1/3", "2/3", 0.1657], ["Sn", "1a", 0, 0, 0], ["Sn", "1d", "1/3", "2/3", 0.5], ["N", "2i", "2/3", "1/3", 0.2562]], "relaxed_in": "r²SCAN", "starting_structure": "a calculated one from the Open Quantum Materials Database"}, "values": {"sites": {"Hf": {"Vzz_1e21_V_per_m2": 6.98, "asymmetry": 0.0, "isotope": "177Hf", "quadrupole_coupling_size_MHz": 569, "highest_NQR_line_MHz": 122}, "Zr": {"Vzz_1e21_V_per_m2": 2.23, "asymmetry": 0.0, "isotope": "91Zr", "quadrupole_coupling_size_MHz": 9.49, "highest_NQR_line_MHz": 2.85}, "Sn1": {"Vzz_1e21_V_per_m2": -27.2, "asymmetry": 0.0}, "Sn2": {"Vzz_1e21_V_per_m2": -23.8, "asymmetry": 0.0}, "N": {"Vzz_1e21_V_per_m2": -0.12, "asymmetry": 0.0, "Vzz_axis": "along c", "isotope": "14N", "quadrupole_coupling_size_MHz": 0.061, "highest_NQR_line_MHz": 0.046}}}, "ground_state": {"method": "r²SCAN", "program": "dft", "energy_above_hull_meV_per_atom": 97, "magnetic_order": "none"}, "notes_on_the_results": {"notes": ["By Löwdin's projections, N's p orbital along the axis of Vzz holds 1.39 electrons, and the two across it 1.38 each on average. These counts move charge from anions to cations, so they compare only between sites with like neighbours, and to about 0.03 electron. In our tests an imbalance of under 0.2 electron followed the gradient poorly.", "At Hf, Zr, Sn1 and Sn2, a coarser mesh of k-points may change the gradient by up to a quarter, or by 0.04 × 10²¹ V/m² where it is small."]}, "run_times": {"this_property": ["r²SCAN single point with electric field gradients (8 atoms, 3,750 k-points): 27 s on 16 vCPUs (AMD EPYC).", "r²SCAN single point with electric field gradients (8 atoms, 1,805 k-points): 37 s on 4 vCPUs (Intel Xeon).", "r²SCAN single point (8 atoms, 900 k-points): 37 s on 4 vCPUs (Intel Xeon).", "Together these used 12 vCPU-minutes."]}}